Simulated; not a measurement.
{"formula": "AgAlTe2", "space_group": "I-42d", "property": "Pockels effect", "method": {"name": "r²SCAN perturbation theory for χ⁽²⁾, the Raman tensors and the Born charges, and r²SCAN+rVV10 finite displacements for the vibrations at Γ, in a clamped cell at 0 K and at low optical frequency", "program": "The DFT code, with our own scripts for combining those by Veithen, Gonze and Ghosez's formula", "known_error": "The error of these figures isn't known, since our tests against measurement counted no such run."}, "notes": ["The values leave out spin–orbit coupling.", "The remaining notes are on the crystal's structure and ground state.", "r²SCAN+rVV10 puts Cu's and Ag's filled d levels too high, so such a compound's gap is typically 0.6 to 1.1 eV too narrow, and can close.", "With spin–orbit coupling a gap in r²SCAN+rVV10 is usually too narrow, so it needn't be nearer the real one than the gap without."], "caution": "Some of these results are doubtful; see the notes after them.", "values": {"largest_r_pm_per_V": null, "largest_n3r_pm_per_V": null, "largest_n3r_over_the_permittivity_along_the_field_pm_per_V": null}, "structure": {"cell": {"a": 6.346, "c": 12.017}, "sites": [["Ag", "4a", 0, 0, 0], ["Al", "4b", 0, 0, 0.5], ["Te", "8d", 0.2708, 0.25, 0.125]], "relaxed_in": "r²SCAN+rVV10", "starting_structure": "a measured one from the Crystallography Open Database"}, "ground_state": {"method": "r²SCAN+rVV10", "program": "dft", "energy_above_hull_meV_per_atom": 0, "magnetic_order": "none"}, "notes_on_the_results": {"notes": ["This run failed a check, so its figures are only in these notes, as calculated, and aren't given as values. The program's own bound on the numerical error of its third-order response, in r²SCAN, stayed over a quarter of the largest entry on the meshes that were tried.", "The electrons' response keeps r²SCAN's own gap, which is about 1.7 eV on its k-mesh, though a mesh can miss the band edges. The cell is clamped, as above its acoustic resonances, so the part that a piezoelectric strain adds is left out.", "r in pm/V, with its electrons' and its ions' parts in brackets, and x, y and z along a, b and c: r₄₁ = −3.79 (−3.15, −0.64), r₆₃ = −3.46 (−3.07, −0.39), and symmetry gives the rest.", "The largest coefficient for any polarisation of the light and direction of the field is 4.26 pm/V, for light polarised at θ = 53° from z and φ = 45° from x, and a field at θ = 59° from z and φ = 45° from x. The clamped permittivity along that field is 9.42.", "Of that coefficient, taken as positive, the electrons give +3.61 pm/V and the ions +0.66. The ions' largest parts come from the vibrations at 120 cm⁻¹ (+0.27 pm/V, with its kinetic energy 50% on Ag and 46% on Te), 136 cm⁻¹ (+0.18 pm/V, with 59% on Te and 41% on Ag) and 133 cm⁻¹ (+0.18 pm/V, with 67% on Te and 31% on Ag).", "The electrons' refractive index n at low frequency is 2.774 for light polarised across c and 2.737 along it. A field E changes the refractive index n by −n³rE/2.", "The product n³r reaches 89.7 pm/V, for about the same light and field as r.", "The ratio of n³r to the clamped permittivity along the field reaches 9.53 pm/V, for about the same light and field as r.", "The k-points, the basis and the real-space grids leave an error of up to about 43% of the largest entry of χ⁽²⁾ or of the Raman tensors. That is the program's own bound, whose part from the k-points was 2 to 25 times the true error in our tests."]}, "run_times": {"this_property": ["r²SCAN DFPT Raman tensors and χ⁽²⁾ with their ground state, 2 runs (8 atoms, 6×6×6 k-mesh for the field's response in a reduced basis): 16 min (4×4×4 k-mesh) and 19 min (5×5×5 k-mesh) on 16 vCPUs (AMD EPYC).", "r²SCAN+rVV10 finite-difference Γ-point phonons with their ground state (8 atoms, 75 k-points): 3.0 min on 16 vCPUs (AMD EPYC).", "r²SCAN DFPT permittivity and Born charges with their ground state (8 atoms, 75 k-points, 768-point k-mesh for the field's response in a reduced basis): 4.2 min on 16 vCPUs (AMD EPYC).", "Together these used 11 vCPU-hours."]}}